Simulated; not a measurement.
{"property": "hyperfine couplings of a paramagnetic defect, as ESR and ENDOR would see them", "host": "silicon", "formula": "Si", "defect": "Ge on a site of Si next to Se on a site of Si", "symbol": "Ge_Si–Se_Si", "charge": 1, "spin_S": "1/2", "method": "Every coupling is calculated by DFT, and not measured, in the plane-wave PAW program VASP 6.6.1 (a patched build), with the tensors as in Szász, Hornos, Marsman and Gali (Phys. Rev. B 88, 075202). Each is under its method's name: the screened hybrid HSE06; DD-PBE0, an unscreened hybrid with a share of 1/ε∞ = 0.089 of exact exchange (with ε∞ from HSE06 in our DFT code); the meta-GGA r²SCAN; or the GGA PBEsol. With less exact exchange a trapped carrier tends to spread further. The cell has 216 sites, on r²SCAN's lattice from our DFT code, with the Γ point alone, a cutoff of 280 eV and the PAW files Ge_GW, Se_GW and Si_GW. The starting structure and the spin came from an earlier search over sites, shapes and spins, in r²SCAN and HSE06 in our DFT code. HSE06 relaxed it at that spin, aiming at forces under 0.05 eV/Å. Each method was then made self-consistent at that one structure and spin, from HSE06's orbitals. To show the one k-point's error, which is probably smaller in the hybrids, PBEsol was also run on a 2×2×2 Monkhorst–Pack mesh. It leaves out the frozen core's polarisation at Ge, Se and Si. No quadrupole coupling is given for Ge, as the field gradient there depends too much on the PAW file or on spin–orbit coupling. The calculation is scalar-relativistic, with no spin–orbit coupling, and so has no g shift and no orbital term. It has no vibrations either. Nuclear spins, moments and abundances are from EasySpin's table, after Stone (IAEA INDC(NDS)-0658 and 0650).", "lab_check": "For nuclei other than transition-metal guests' own, the method passed its check against 73 measured couplings of 45 centres: HSE06's median error in a coupling's size was 7%, with 65 within 30%. DD-PBE0's was 7%, r²SCAN's 10% and PBEsol's 19%. HSE06's median error in 16 measured quadrupole couplings' sizes was 8%, and 58 of 71 centres had the point group of their source's model. Signs weren't checked, and many of the measured values were read from abstracts or from others' tables. Another 8 measured centres have no finished calculation.", "known_error": "In tests in HSE06 on a few centres, the largest coupling of the atom with the most spin changed by up to 7% in a cell twice as large (5 centres, in SiC, AlN, Si₃N₄ and HfO₂), by up to 3% with a higher cutoff and finer grids (9 centres), and by under 1% when relaxed further (10). In the first two of those tests, weaker couplings changed by up to 11% and 6%. All of those were at the Γ point. For five more centres in smaller cells of InGaZnO₄, In₂O₃ and ZnO, three of them at a mean-value point, the higher cutoff and finer grids changed none by over 4%. In narrower gaps the spin reaches further, and the errors are larger: for Se⁺ in Si, in PBEsol, 512 sites on a mesh changed the nearest Si's coupling by about 20%, and a weaker one by over a factor of two. Each PAW file was tested on a few small radicals or free ions, against all-electron X2C in PySCF in the same functional, with the coupling's operator by our own code. Each isotope below has VASP's error in a for the worst test with s-like spin, and for the worst with pure p or d spin, whose a comes from polarisation alone, where there was such a test. Those errors are percentages of the all-electron HSE06 value, and a positive one lies on the side away from zero. With p or d spin, much of r²SCAN's and PBEsol's difference from HSE06 in a is this error in the core's treatment, so b and the atoms' spins compare the functionals more fairly. The field gradients weren't tested in that way. Quadrupole couplings of B, Zn, Ga, Ge and In may be somewhat off. Searching 61 defects again, with three times the random moves, found a lower state at 7 of their 183 stable charges (4%).", "definitions": "Couplings are for H = S·A·I, with the state's whole spin S, and include the sign of the isotope's magnetic moment. The isotropic part a is the contact term. The axial part b is half of the dipolar principal value of largest size, so an axial tensor has a + 2b along its axis and a − b across it. At g = 2, 28.0 MHz splits a line by 1 mT. Vzz is the electric field gradient's principal value of largest size, and η is |Vxx − Vyy|/|Vzz|. In the methods other than HSE06, b and Vzz are from the principal values whose axes lie nearest to HSE06's. An atom's spin is the net spin, in electrons, of all the space that is nearer to it than to any other atom, so a vacancy's is shared among its neighbours. The parts by angular momentum are those within its PAW sphere, which misses much of a diffuse orbital and can take in some of a neighbour's. Places are in Å from the defect's middle. They and the axes are in the Cartesian frame of the primitive cell below. A small v is a vacancy.", "notes": ["In HSE06 15% of the net spin lies on the half of the cell's atoms that are furthest from the defect and from its main spins, so its couplings probably depend on the cell's size."], "structure_in_HSE06": {"in_words": "One Ge lies on a 4-fold site of Si, with 3 Si at 2.37 to 2.38 Å and 1 Se at 2.66 Å. One Se lies on a 4-fold site of Si, with 3 Si at 2.49 to 2.51 Å and 1 Ge at 2.66 Å. Those two atoms are 2.66 Å apart.", "atoms_as_element_x_y_z_spin": ["Ge -0.77 0.77 0.77 0.14", "Se 0.77 -0.77 -0.77 0.03", "Si 0.79 2.04 2.04 0.01", "Si -2.04 2.04 -0.79 0.01", "Si -2.03 -0.79 2.03 0.01", "Si 2.19 0.69 -2.19 0.10", "Si 2.21 -2.20 0.70 0.10", "Si -0.70 -2.21 -2.21 0.10"]}, "spin_on_all_atoms_by_element": {"HSE06": {"Ge": 0.14, "Se": 0.03, "Si": 0.83}, "DD-PBE0": {"Ge": 0.13, "Se": 0.03, "Si": 0.84}, "r²SCAN": {"Ge": 0.14, "Se": 0.02, "Si": 0.84}, "PBEsol": {"Ge": 0.11, "Se": 0.04, "Si": 0.85}, "PBEsol on the mesh": {"Ge": 0.11, "Se": 0.04, "Si": 0.85}}, "isotopes": {"⁷⁷Se": {"I": "1/2", "γ/2π_MHz/T": 8.157, "natural_abundance_percent": 7.63, "tests_on_radicals": {"with s-like spin": {"all_electron_a_in_HSE06_MHz": 1098, "VASP's_error_percent": {"HSE06": 2, "r²SCAN": -3, "PBEsol": 5}}, "with pure p spin": {"all_electron_a_in_HSE06_MHz": -26.3, "VASP's_error_percent": {"HSE06": 36, "r²SCAN": 220, "PBEsol": -86}}, "VASP's_error_in_b_in_HSE06_percent": 2}}, "⁷³Ge": {"I": "9/2", "γ/2π_MHz/T": -1.49, "Q_barn": -0.19, "natural_abundance_percent": 7.73, "tests_on_radicals": {"with s-like spin": {"all_electron_a_in_HSE06_MHz": -209, "VASP's_error_percent": {"HSE06": 1, "r²SCAN": -2, "PBEsol": 1}}, "with pure p spin": {"all_electron_a_in_HSE06_MHz": -60.2, "VASP's_error_percent": {"HSE06": -3, "r²SCAN": -14, "PBEsol": 0}}, "VASP's_error_in_b_in_HSE06_percent": 1}}, "²⁹Si": {"I": "1/2", "γ/2π_MHz/T": -8.465, "natural_abundance_percent": 4.6832, "tests_on_radicals": {"with s-like spin": {"all_electron_a_in_HSE06_MHz": -416, "VASP's_error_percent": {"HSE06": 1, "r²SCAN": -5, "PBEsol": 2}}, "with pure p spin": {"all_electron_a_in_HSE06_MHz": -145, "VASP's_error_percent": {"HSE06": 3, "r²SCAN": -15, "PBEsol": 8}}, "VASP's_error_in_b_in_HSE06_percent": -1}}}, "about_the_shells": "No symmetry was imposed on the runs. The approximate point group has those of the crystal's operations that keep the nearby atoms within 0.07 Å (0.2 Å in a flexible network, if its bonds match), and the main spins and their couplings within 15%, in HSE06 or on a mesh if one was run. Spins and tensors are averaged over it, since the supercell and its k-point often have less symmetry than the defect. Where they split like nuclei by more than that, the group found is too low. A shell is the nuclei of one element that lie about as far from the defect's middle and whose principal values match within about 5% of the largest, by symmetry or by chance. Its values are their mean, and its place, neighbours and axis are those of one of them. Only the defect's own atoms, those with the most spin and the most strongly coupled are given, and none that lies nearly as close to the defect's image in the next cell. The values are for one frozen structure, whose spin can be gathered on fewer atoms than ESR finds. A real centre that hops or tunnels between like distortions shows their average, and one on another of the host's sites may differ.", "approximate_point_group": "C3v", "shells": [{"nucleus": "⁷⁷Se", "count": 1, "role": "the defect's own", "place_Å": "0.77 -0.77 -0.77", "from_the_nearest_atom_with_the_most_spin_Å": 2.66, "neighbours": "3 Si at 2.49 to 2.51 Å and 1 Ge at 2.66 Å", "spin_on_each_atom": {"HSE06": 0.026, "DD-PBE0": 0.033, "r²SCAN": 0.02, "PBEsol": 0.039, "PBEsol on the mesh": 0.041}, "spin_in_its_sphere_in_HSE06": {"s": 0.05, "p": -0.027, "d": 0.001}, "isotropic_a_MHz": {"HSE06": 1737, "DD-PBE0": 1590, "r²SCAN": 1623, "PBEsol": 1366, "PBEsol on the mesh": 1392}, "axial_b_MHz": {"HSE06": -3.04, "DD-PBE0": -1.5, "r²SCAN": -1.73, "PBEsol": -0.64, "PBEsol on the mesh": -0.54}, "principal_values_in_HSE06_MHz": [1740, 1740, 1731]}, {"nucleus": "⁷³Ge", "count": 1, "role": "the defect's own and the one with the most spin in HSE06", "place_Å": "-0.77 0.77 0.77", "neighbours": "3 Si at 2.37 to 2.38 Å and 1 Se at 2.66 Å", "spin_on_each_atom": {"HSE06": 0.142, "DD-PBE0": 0.126, "r²SCAN": 0.138, "PBEsol": 0.108, "PBEsol on the mesh": 0.112}, "spin_in_its_sphere_in_HSE06": {"s": 0.005, "p": 0.069}, "isotropic_a_MHz": {"PBEsol": -4.98, "PBEsol on the mesh": -8.04}, "axial_b_MHz": {"HSE06": -7.18, "DD-PBE0": -6.55, "r²SCAN": -7.17, "PBEsol": -5.63, "PBEsol on the mesh": -5.85}, "principal_values_in_HSE06_MHz": [-24.3, -2.72, -2.72], "axis_of_b_in_HSE06": "0.58 -0.58 -0.58"}, {"nucleus": "²⁹Si", "count": 3, "place_Å": "-0.70 -2.21 -2.21", "from_the_nearest_atom_with_the_most_spin_Å": 4.21, "neighbours": "3 Si at 2.34 to 2.35 Å and 1 Se at 2.51 Å", "spin_on_each_atom": {"HSE06": 0.102, "DD-PBE0": 0.098, "r²SCAN": 0.105, "PBEsol": 0.087, "PBEsol on the mesh": 0.089}, "spin_in_its_sphere_in_HSE06": {"s": 0.003, "p": 0.035}, "isotropic_a_MHz": {"r²SCAN": -27.3, "PBEsol": -13.5, "PBEsol on the mesh": -18.6}, "axial_b_MHz": {"HSE06": -11.1, "DD-PBE0": -10.8, "r²SCAN": -11.6, "PBEsol": -9.51, "PBEsol on the mesh": -9.86}, "principal_values_in_HSE06_MHz": [-39.9, -6.76, -6.73], "axis_of_b_in_HSE06": "0.59 0.57 0.57"}, {"nucleus": "²⁹Si", "count": 3, "place_Å": "0.74 4.72 4.72", "from_the_nearest_atom_with_the_most_spin_Å": 5.78, "neighbours": "4 Si at 2.35 to 2.36 Å", "spin_on_each_atom": {"HSE06": 0.007, "DD-PBE0": 0.007, "r²SCAN": 0.008, "PBEsol": 0.007, "PBEsol on the mesh": 0.008}, "spin_in_its_sphere_in_HSE06": {"s": 0.002, "p": 0.002}, "isotropic_a_MHz": {"HSE06": -16.6, "DD-PBE0": -16.0, "r²SCAN": -16.3, "PBEsol": -16.6, "PBEsol on the mesh": -13.5}, "axial_b_MHz": {"HSE06": -0.55, "DD-PBE0": -0.53, "r²SCAN": -0.58, "PBEsol": -0.47, "PBEsol on the mesh": -0.59}, "principal_values_in_HSE06_MHz": [-17.7, -16.1, -16.0], "axis_of_b_in_HSE06": "0.68 0.52 0.52"}, {"nucleus": "²⁹Si", "count": 3, "place_Å": "0.74 -6.19 -6.19", "from_the_nearest_atom_with_the_most_spin_Å": 9.96, "neighbours": "4 Si at 2.35 to 2.36 Å", "spin_on_each_atom": {"HSE06": 0.005, "DD-PBE0": 0.005, "r²SCAN": 0.006, "PBEsol": 0.005, "PBEsol on the mesh": 0.006}, "spin_in_its_sphere_in_HSE06": {"s": 0.001, "p": 0.001}, "isotropic_a_MHz": {"HSE06": -12.6, "DD-PBE0": -12.8, "r²SCAN": -12.8, "PBEsol": -13.7, "PBEsol on the mesh": -10.9}, "axial_b_MHz": {"HSE06": -0.38, "DD-PBE0": -0.38, "r²SCAN": -0.41, "PBEsol": -0.35, "PBEsol on the mesh": -0.45}, "principal_values_in_HSE06_MHz": [-13.3, -12.2, -12.2], "axis_of_b_in_HSE06": "0.71 -0.50 -0.50"}, {"nucleus": "²⁹Si", "count": 6, "place_Å": "0.74 4.70 -6.19", "from_the_nearest_atom_with_the_most_spin_Å": 8.13, "neighbours": "4 Si at 2.36 Å", "spin_on_each_atom": {"HSE06": 0.005, "DD-PBE0": 0.005, "r²SCAN": 0.005, "PBEsol": 0.005, "PBEsol on the mesh": 0.006}, "spin_in_its_sphere_in_HSE06": {"s": 0.001, "p": 0.001}, "isotropic_a_MHz": {"HSE06": -12.4, "DD-PBE0": -12.8, "r²SCAN": -12.6, "PBEsol": -13.9, "PBEsol on the mesh": -11.0}, "axial_b_MHz": {"HSE06": -0.34, "DD-PBE0": -0.35, "r²SCAN": -0.37, "PBEsol": -0.33, "PBEsol on the mesh": -0.42}, "principal_values_in_HSE06_MHz": [-13.1, -12.1, -12.1], "axis_of_b_in_HSE06": "0.64 -0.54 0.54"}, {"nucleus": "²⁹Si", "count": 3, "place_Å": "-0.63 3.36 3.36", "from_the_nearest_atom_with_the_most_spin_Å": 3.67, "neighbours": "4 Si at 2.35 to 2.36 Å", "spin_on_each_atom": {"HSE06": 0.011, "DD-PBE0": 0.011, "r²SCAN": 0.01, "PBEsol": 0.01, "PBEsol on the mesh": 0.01}, "spin_in_its_sphere_in_HSE06": {"s": 0.001, "p": 0.001, "d": 0.001}, "isotropic_a_MHz": {"HSE06": -10.5, "DD-PBE0": -9.52, "r²SCAN": -9.96, "PBEsol": -8.43, "PBEsol on the mesh": -6.78}, "axial_b_MHz": {"HSE06": -0.62, "DD-PBE0": -0.56, "r²SCAN": -0.61, "PBEsol": -0.46, "PBEsol on the mesh": -0.43}, "principal_values_in_HSE06_MHz": [-11.7, -10.3, -9.46], "axis_of_b_in_HSE06": "0.89 -0.32 -0.32"}, {"nucleus": "²⁹Si", "count": 3, "place_Å": "-0.63 -4.84 -4.84", "from_the_nearest_atom_with_the_most_spin_Å": 7.93, "neighbours": "4 Si at 2.35 to 2.36 Å", "spin_on_each_atom": {"HSE06": 0.009, "DD-PBE0": 0.009, "r²SCAN": 0.009, "PBEsol": 0.009, "PBEsol on the mesh": 0.008}, "spin_in_its_sphere_in_HSE06": {"s": 0.001, "p": 0.001, "d": 0.001}, "isotropic_a_MHz": {"HSE06": -10.2, "DD-PBE0": -9.5, "r²SCAN": -9.96, "PBEsol": -8.71, "PBEsol on the mesh": -7.09}, "axial_b_MHz": {"HSE06": -0.56, "DD-PBE0": -0.53, "r²SCAN": -0.57, "PBEsol": -0.46, "PBEsol on the mesh": -0.42}, "principal_values_in_HSE06_MHz": [-11.3, -9.99, -9.33], "axis_of_b_in_HSE06": "0.89 0.32 0.32"}], "agreement_between_methods": {"about": "Each is against HSE06. The overlap is 1 − Σ|s − s′|/Σ(|s| + |s′|) over all atoms, and is 1 where their spins are the same. The counts and the mean are over the shells above that have a principal value of 5 MHz or more in HSE06, and the mean is of the changes' sizes, in the principal value whose axis lies nearest to that of HSE06's largest.", "DD-PBE0": {"overlap_of_the_atoms'_spins": 0.97, "shells_with_the_same_sign_of_a": "8 of 8", "same_strongest_shell": true, "mean_change_in_the_largest_principal_value_percent": 7}, "r²SCAN": {"overlap_of_the_atoms'_spins": 0.97, "shells_with_the_same_sign_of_a": "8 of 8", "same_strongest_shell": true, "mean_change_in_the_largest_principal_value_percent": 6}, "PBEsol": {"overlap_of_the_atoms'_spins": 0.92, "shells_with_the_same_sign_of_a": "8 of 8", "same_strongest_shell": true, "mean_change_in_the_largest_principal_value_percent": 16}}, "host_crystal": {"space_group": "Fd-3m", "primitive_cell_Å": ["0.0000 2.7221 -2.7221", "-2.7221 -2.7221 0.0000", "0.0000 2.7221 2.7221"], "supercell_matrix": [[-3, -6, -3], [-3, 0, 3], [-3, 0, -3]], "nearest_image_Å": 16.3}, "run_times": ["a rough start in PBEsol or PBEsol+U, an HSE06 relaxation, and the couplings in HSE06 and then in the three other methods, and in PBEsol on a mesh, in VASP (216 atoms): 3,726 s on 32 vCPUs (Intel Xeon)."]}